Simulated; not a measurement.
{"formula": "Yb2GaAsO6", "space_group": "C2/m", "property": "a calculation that gave no result", "of": {"calculation": "a calculation of field gradients", "settings": {"element": "As", "spin_orbit": false}}, "method": {"name": "a calculation of field gradients, for the crystal as relaxed in r²SCAN", "program": "dft"}, "notes": ["The remaining notes are on the crystal's structure and ground state.", "r²SCAN binds trivalent Yb too weakly, by about 0.6 eV for each Yb atom beyond its usual error, and divalent YbCl₂ by 0.4, in our tests against measurement. It also puts Yb's filled 4f levels too high, which narrows the gap of a compound of divalent Yb or closes it.", "r²SCAN can give a metal moments that are too large, or that the real one lacks, and can choose the wrong order."], "caution": "The crystal's structure or ground state is in some doubt; see the notes after the results.", "structure": {"cell": {"a": 9.35, "b": 5.38, "c": 5.421, "beta": 125.18}, "sites": [["Yb", "4i", 0.2496, 0, 0.7332], ["Ga", "2a", 0, 0, 0], ["As", "2d", 0, 0.5, 0.5], ["O", "4i", 0.2557, 0, 0.1634], ["O", "8j", 0.0522, 0.2523, 0.3074]], "relaxed_in": "r²SCAN", "starting_structure": "a calculated one from the Alexandria database"}, "ground_state": {"method": "r²SCAN", "program": "dft", "energy_above_hull_meV_per_atom": 248, "magnetic_order": "antiferromagnetic"}, "notes_on_the_results": {"notes": ["The electrons settled in another state when they were calculated again.", "The remaining notes are on the crystal's structure and ground state.", "The crystal's relaxation began in space group I4/m with 10 atoms in the primitive cell, and didn't keep that symmetry.", "With an open 4f shell on Yb, the crystal may really have a gap: in our tests r²SCAN left none in NaYbS₂, to which HSE06 gave 2.2 eV.", "Spin–orbit coupling takes the ground state's largest spin moment from 0.35 to 0.22 μB."]}, "run_times": {"this_calculation": ["r²SCAN single point with electric field gradients, with its SCF unconverged, 4 runs (20 atoms, spin-polarised): from 34 min (450 k-points) to 1.8 h (864 k-points) on 16 vCPUs (Intel Xeon), summing to 4.1 h.", "r²SCAN single point with electric field gradients (20 atoms, 450 k-points, spin-polarised): 1.9 h on 32 vCPUs (Intel Xeon).", "Together these used 127 vCPU-hours."]}}